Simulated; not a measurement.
{"series": "Ions by the loss of X from InX2, in the gas", "what_changes": "the ligand X", "about": "These values are gathered from the members' own records, and the series may have further members that aren't given here. A pair of members is compared in the methods that have both. The methods disagree on it if two put it in opposite orders, each by more than any stated margin, and it's otherwise too close to tell if one is within that margin. Signs are counted likewise. A percentage is null where the mean size is within the margin. Agreement between methods doesn't show that they're right.", "quantities": [{"quantity": "the threshold at 0 K of dissociative attachment, with the electron on what is lost, in eV", "methods_and_checks": ["A threshold is the least energy that an electron has to bring for the parts at rest, with no barrier or resonance calculated, and a negative one means that the step gives out energy. Single points in PySCF, in a triple-zeta basis with diffuse functions (quadruple zeta for CCSD(T)), on ωB97X-D3(BJ) structures, with a shared spin–orbit shift and, unless the value is vertical, zero-point energy. A member may never have been made. Each ion has the lowest form that any start reached. Other isomers weren't searched for, and may lie lower. Thresholds of attachment aren't checked against measurements."], "members": [{"member": "e⁻ + In(allyl)2 → In(allyl) + allyl⁻ (X = allyl, allyl)", "note": "In(allyl) keeps 1 imaginary mode, of up to 70i cm⁻¹, which pushing the atoms that way didn't remove.", "ωB97M-V": -0.18, "PBE0-D3(BJ)": -0.1, "r²SCAN-D4": -0.13, "B2GP-PLYP-D3(BJ)": -0.2, "CCSD(T)": -0.16}, {"member": "e⁻ + InH2 → InH + H⁻ (X = H)", "ωB97M-V": 0.69, "PBE0-D3(BJ)": 0.84, "r²SCAN-D4": 0.88, "B2GP-PLYP-D3(BJ)": 0.8, "CCSD(T)": 0.64}, {"member": "e⁻ + InMe2 → InMe + CH3⁻ (X = Me)", "ωB97M-V": 1.06, "PBE0-D3(BJ)": 1.19, "r²SCAN-D4": 1.2, "B2GP-PLYP-D3(BJ)": 1.05, "CCSD(T)": 0.97}, {"member": "e⁻ + InEt2 → InEt + C2H5⁻ (X = Et)", "ωB97M-V": 1.17, "PBE0-D3(BJ)": 1.31, "r²SCAN-D4": 1.33, "B2GP-PLYP-D3(BJ)": 1.18, "CCSD(T)": 1.11}, {"member": "e⁻ + In(iPr)2 → In(iPr) + iPr⁻ (X = iPr, isopropyl)", "ωB97M-V": 1.06, "PBE0-D3(BJ)": 1.15, "r²SCAN-D4": 1.15, "B2GP-PLYP-D3(BJ)": 1.06, "CCSD(T)": 1.01}, {"member": "e⁻ + In(tBu)2 → In(tBu) + tBu⁻ (X = tBu, tert-butyl)", "ωB97M-V": 0.86, "PBE0-D3(BJ)": 0.89, "r²SCAN-D4": 0.89, "B2GP-PLYP-D3(BJ)": 0.83}, {"member": "e⁻ + In(CF3)2 → In(CF3) + CF3⁻ (X = CF3, trifluoromethyl)", "ωB97M-V": -0.91, "PBE0-D3(BJ)": -0.66, "r²SCAN-D4": -0.59, "B2GP-PLYP-D3(BJ)": -0.92}, {"member": "e⁻ + In(vinyl)2 → In(vinyl) + C2H3⁻ (X = vinyl, vinyl)", "ωB97M-V": 0.71, "PBE0-D3(BJ)": 0.88, "r²SCAN-D4": 0.9, "B2GP-PLYP-D3(BJ)": 0.75, "CCSD(T)": 0.68}, {"member": "e⁻ + In(SiH3)2 → In(SiH3) + SiH3⁻ (X = SiH3, silyl)", "ωB97M-V": -0.15, "PBE0-D3(BJ)": -0.02, "r²SCAN-D4": 0.03, "B2GP-PLYP-D3(BJ)": -0.01, "CCSD(T)": -0.19}, {"member": "e⁻ + InF2 → InF + F⁻ (X = F)", "ωB97M-V": -0.78, "PBE0-D3(BJ)": -0.69, "r²SCAN-D4": -0.53, "B2GP-PLYP-D3(BJ)": -0.9, "CCSD(T)": -0.84}, {"member": "e⁻ + InCl2 → InCl + Cl⁻ (X = Cl)", "ωB97M-V": -1.71, "PBE0-D3(BJ)": -1.6, "r²SCAN-D4": -1.52, "B2GP-PLYP-D3(BJ)": -1.75, "CCSD(T)": -1.76}, {"member": "e⁻ + InBr2 → InBr + Br⁻ (X = Br)", "ωB97M-V": -1.85, "PBE0-D3(BJ)": -1.72, "r²SCAN-D4": -1.66, "B2GP-PLYP-D3(BJ)": -1.85, "CCSD(T)": -1.91}, {"member": "e⁻ + InI2 → InI + I⁻ (X = I)", "ωB97M-V": -1.99, "PBE0-D3(BJ)": -1.85, "r²SCAN-D4": -1.82, "B2GP-PLYP-D3(BJ)": -1.92, "CCSD(T)": -2.04}, {"member": "e⁻ + In(NCO)2 → In(NCO) + NCO⁻ (X = NCO, isocyanato)", "ωB97M-V": -1.79, "PBE0-D3(BJ)": -1.65, "r²SCAN-D4": -1.53, "B2GP-PLYP-D3(BJ)": -1.84, "CCSD(T)": -1.9}, {"member": "e⁻ + In(NH2)2 → In(NH2) + NH2⁻ (X = NH2, amido)", "ωB97M-V": 0.54, "PBE0-D3(BJ)": 0.67, "r²SCAN-D4": 0.71, "B2GP-PLYP-D3(BJ)": 0.48, "CCSD(T)": 0.44}, {"member": "e⁻ + In(NMe2)2 → In(NMe2) + NMe2⁻ (X = NMe2, dimethylamido)", "ωB97M-V": 0.12, "PBE0-D3(BJ)": 0.19, "r²SCAN-D4": 0.26, "B2GP-PLYP-D3(BJ)": 0.12, "CCSD(T)": 0.13}, {"member": "e⁻ + In(NEtMe)2 → In(NEtMe) + NEtMe⁻ (X = NEtMe, ethylmethylamido)", "ωB97M-V": 0.06, "PBE0-D3(BJ)": 0.11, "r²SCAN-D4": 0.17, "B2GP-PLYP-D3(BJ)": 0.04}, {"member": "e⁻ + In(OH)2 → In(OH) + OH⁻ (X = OH, hydroxo)", "ωB97M-V": 0.01, "PBE0-D3(BJ)": 0.14, "r²SCAN-D4": 0.26, "B2GP-PLYP-D3(BJ)": -0.08, "CCSD(T)": -0.08}, {"member": "e⁻ + In(OMe)2 → In(OMe) + OCH3⁻ (X = OMe, methoxo)", "ωB97M-V": -0.4, "PBE0-D3(BJ)": -0.32, "r²SCAN-D4": -0.2, "B2GP-PLYP-D3(BJ)": -0.41, "CCSD(T)": -0.42}, {"member": "e⁻ + In(OiPr)2 → In(OiPr) + OiPr⁻ (X = OiPr, isopropoxo)", "ωB97M-V": -0.5, "PBE0-D3(BJ)": -0.42, "r²SCAN-D4": -0.32, "B2GP-PLYP-D3(BJ)": -0.53}, {"member": "e⁻ + In(SH)2 → In(SH) + SH⁻ (X = SH, sulfanyl)", "ωB97M-V": -0.86, "PBE0-D3(BJ)": -0.72, "r²SCAN-D4": -0.67, "B2GP-PLYP-D3(BJ)": -0.85, "CCSD(T)": -0.92}, {"member": "e⁻ + In(O2CH)2 → In(O2CH) + O2CH⁻ (X = O2CH, formato)", "ωB97M-V": -1.27, "PBE0-D3(BJ)": -1.26, "r²SCAN-D4": -1.06, "B2GP-PLYP-D3(BJ)": -1.36, "CCSD(T)": -1.29}, {"member": "e⁻ + In(OAc)2 → In(OAc) + OAc⁻ (X = OAc, acetato)", "ωB97M-V": -1.05, "PBE0-D3(BJ)": -1.03, "r²SCAN-D4": -0.83, "B2GP-PLYP-D3(BJ)": -1.14}, {"member": "e⁻ + In(iPr-fmd)2 → In(iPr-fmd) + iPr-fmd⁻ (X = iPr-fmd, N,N'-diisopropylformamidinato)", "ωB97M-V": -0.41, "PBE0-D3(BJ)": -0.37, "r²SCAN-D4": -0.34, "B2GP-PLYP-D3(BJ)": -0.43}], "agreement": {"margin": 0.05, "all methods": {"on_each_member's_sign": {"agree": 21, "disagree": 1, "too_close_to_tell": 2}, "on_each_pair's_order": {"agree": 260, "disagree": 3, "too_close_to_tell": 13}}, "PBE0-D3(BJ) against ωB97M-V": {"on_each_member's_sign": {"agree": 22, "disagree": 0, "too_close_to_tell": 2}, "on_each_pair's_order": {"agree": 263, "disagree": 0, "too_close_to_tell": 13}, "mean_difference": 0.105, "mean_absolute_difference_as_percent_of_the_mean_size": 12.6, "mean_absolute_difference_in_changes_between_members_as_percent_of_their_mean_size": 5.3}, "r²SCAN-D4 against ωB97M-V": {"on_each_member's_sign": {"agree": 22, "disagree": 0, "too_close_to_tell": 2}, "on_each_pair's_order": {"agree": 265, "disagree": 0, "too_close_to_tell": 11}, "mean_difference": 0.173, "mean_absolute_difference_as_percent_of_the_mean_size": 20.6, "mean_absolute_difference_in_changes_between_members_as_percent_of_their_mean_size": 6.6}, "B2GP-PLYP-D3(BJ) against ωB97M-V": {"on_each_member's_sign": {"agree": 21, "disagree": 0, "too_close_to_tell": 3}, "on_each_pair's_order": {"agree": 264, "disagree": 1, "too_close_to_tell": 11}, "mean_difference": -0.0129, "mean_absolute_difference_as_percent_of_the_mean_size": 5.3, "mean_absolute_difference_in_changes_between_members_as_percent_of_their_mean_size": 5.7}, "CCSD(T) against ωB97M-V": {"on_each_member's_sign": {"agree": 17, "disagree": 0, "too_close_to_tell": 1}, "on_each_pair's_order": {"agree": 149, "disagree": 0, "too_close_to_tell": 4}, "mean_difference": -0.0506, "mean_absolute_difference_as_percent_of_the_mean_size": 5.9, "mean_absolute_difference_in_changes_between_members_as_percent_of_their_mean_size": 3.1}}}, {"quantity": "the threshold at 0 K of dissociative ionisation, in eV", "methods_and_checks": ["A threshold is the least energy that an electron has to bring for the parts at rest, with no barrier or resonance calculated, and a negative one means that the step gives out energy. Single points in PySCF, in a triple-zeta basis with diffuse functions (quadruple zeta for CCSD(T)), on ωB97X-D3(BJ) structures, with a shared spin–orbit shift and, unless the value is vertical, zero-point energy. A member may never have been made. Each ion has the lowest form that any start reached. Other isomers weren't searched for, and may lie lower. The check that follows covers only the members that are marked as within it. On 16 measured thresholds of dissociative ionisation (of halomethanes, three hydrides and three carbonyls), ωB97M-V is off by a mean of 0.25 eV (2.1%), which passes the limit of 3% that was set beforehand, as do its trends."], "members": [{"member": "e⁻ + In(allyl)2 → In(allyl)⁺ + allyl + 2 e⁻ (X = allyl, allyl)", "ωB97M-V": 7.2, "PBE0-D3(BJ)": 7.13, "r²SCAN-D4": 7.09, "B2GP-PLYP-D3(BJ)": 7.12, "CCSD(T)": 7.25}, {"member": "e⁻ + InH2 → InH⁺ + H + 2 e⁻ (X = H)", "ωB97M-V": 9.48, "PBE0-D3(BJ)": 9.34, "r²SCAN-D4": 9.44, "B2GP-PLYP-D3(BJ)": 9.25, "CCSD(T)": 9.4}, {"member": "e⁻ + InMe2 → InMe⁺ + CH3 + 2 e⁻ (X = Me)", "ωB97M-V": 8.52, "PBE0-D3(BJ)": 8.41, "r²SCAN-D4": 8.32, "B2GP-PLYP-D3(BJ)": 8.32, "CCSD(T)": 8.45}, {"member": "e⁻ + InEt2 → InEt⁺ + C2H5 + 2 e⁻ (X = Et)", "ωB97M-V": 7.88, "PBE0-D3(BJ)": 7.75, "r²SCAN-D4": 7.67, "B2GP-PLYP-D3(BJ)": 7.72, "CCSD(T)": 7.89}, {"member": "e⁻ + In(iPr)2 → In(iPr)⁺ + iPr + 2 e⁻ (X = iPr, isopropyl)", "ωB97M-V": 7.4, "PBE0-D3(BJ)": 7.24, "r²SCAN-D4": 7.17, "B2GP-PLYP-D3(BJ)": 7.28, "CCSD(T)": 7.48}, {"member": "e⁻ + In(tBu)2 → In(tBu)⁺ + tBu + 2 e⁻ (X = tBu, tert-butyl)", "ωB97M-V": 7.14, "PBE0-D3(BJ)": 6.92, "r²SCAN-D4": 6.88, "B2GP-PLYP-D3(BJ)": 7.04}, {"member": "e⁻ + In(CF3)2 → In(CF3)⁺ + CF3 + 2 e⁻ (X = CF3, trifluoromethyl)", "ωB97M-V": 9.03, "PBE0-D3(BJ)": 8.74, "r²SCAN-D4": 8.81, "B2GP-PLYP-D3(BJ)": 8.76}, {"member": "e⁻ + In(vinyl)2 → In(vinyl)⁺ + C2H3 + 2 e⁻ (X = vinyl, vinyl)", "ωB97M-V": 8.93, "PBE0-D3(BJ)": 8.78, "r²SCAN-D4": 8.71, "B2GP-PLYP-D3(BJ)": 8.83, "CCSD(T)": 8.91}, {"member": "e⁻ + In(SiH3)2 → In(SiH3)⁺ + SiH3 + 2 e⁻ (X = SiH3, silyl)", "ωB97M-V": 8.47, "PBE0-D3(BJ)": 8.39, "r²SCAN-D4": 8.38, "B2GP-PLYP-D3(BJ)": 8.31, "CCSD(T)": 8.37}, {"member": "e⁻ + InF2 → InF⁺ + F + 2 e⁻ (X = F)", "ωB97M-V": 12.56, "PBE0-D3(BJ)": 12.44, "r²SCAN-D4": 12.64, "B2GP-PLYP-D3(BJ)": 12.51, "CCSD(T)": 12.58}, {"member": "e⁻ + InBr2 → InBr⁺ + Br + 2 e⁻ (X = Br)", "ωB97M-V": 10.6, "PBE0-D3(BJ)": 10.68, "r²SCAN-D4": 10.82, "B2GP-PLYP-D3(BJ)": 10.62, "CCSD(T)": 10.61}, {"member": "e⁻ + InI2 → InI⁺ + I + 2 e⁻ (X = I)", "ωB97M-V": 9.68, "PBE0-D3(BJ)": 9.82, "r²SCAN-D4": 9.9, "B2GP-PLYP-D3(BJ)": 9.74, "CCSD(T)": 9.67}, {"member": "e⁻ + In(NCO)2 → In(NCO)⁺ + NCO + 2 e⁻ (X = NCO, isocyanato)", "ωB97M-V": 11.0, "PBE0-D3(BJ)": 11.07, "r²SCAN-D4": 11.17, "B2GP-PLYP-D3(BJ)": 11.17, "CCSD(T)": 11.03}, {"member": "e⁻ + In(NH2)2 → In(NH2)⁺ + NH2 + 2 e⁻ (X = NH2, amido)", "ωB97M-V": 9.11, "PBE0-D3(BJ)": 9.02, "r²SCAN-D4": 9.11, "B2GP-PLYP-D3(BJ)": 8.99, "CCSD(T)": 9.09}, {"member": "e⁻ + In(NMe2)2 → In(NMe2)⁺ + NMe2 + 2 e⁻ (X = NMe2, dimethylamido)", "ωB97M-V": 7.44, "PBE0-D3(BJ)": 7.34, "r²SCAN-D4": 7.43, "B2GP-PLYP-D3(BJ)": 7.45, "CCSD(T)": 7.6}, {"member": "e⁻ + In(NEtMe)2 → In(NEtMe)⁺ + NEtMe + 2 e⁻ (X = NEtMe, ethylmethylamido)", "ωB97M-V": 7.43, "PBE0-D3(BJ)": 7.3, "r²SCAN-D4": 7.4, "B2GP-PLYP-D3(BJ)": 7.43}, {"member": "e⁻ + In(OH)2 → In(OH)⁺ + OH + 2 e⁻ (X = OH, hydroxo)", "ωB97M-V": 10.82, "PBE0-D3(BJ)": 10.69, "r²SCAN-D4": 10.82, "B2GP-PLYP-D3(BJ)": 10.81, "CCSD(T)": 10.87}, {"member": "e⁻ + In(OMe)2 → In(OMe)⁺ + OCH3 + 2 e⁻ (X = OMe, methoxo)", "ωB97M-V": 9.31, "PBE0-D3(BJ)": 9.21, "r²SCAN-D4": 9.43, "B2GP-PLYP-D3(BJ)": 9.42, "CCSD(T)": 9.51}, {"member": "e⁻ + In(OiPr)2 → In(OiPr)⁺ + OiPr + 2 e⁻ (X = OiPr, isopropoxo)", "ωB97M-V": 9.41, "PBE0-D3(BJ)": 9.27, "r²SCAN-D4": 9.46, "B2GP-PLYP-D3(BJ)": 9.52}, {"member": "e⁻ + In(SH)2 → In(SH)⁺ + SH + 2 e⁻ (X = SH, sulfanyl)", "ωB97M-V": 9.93, "PBE0-D3(BJ)": 9.92, "r²SCAN-D4": 10.0, "B2GP-PLYP-D3(BJ)": 9.84, "CCSD(T)": 9.9}, {"member": "e⁻ + In(O2CH)2 → In(O2CH)⁺ + O2CH + 2 e⁻ (X = O2CH, formato)", "ωB97M-V": 11.32, "PBE0-D3(BJ)": 11.07, "r²SCAN-D4": 11.06, "B2GP-PLYP-D3(BJ)": 11.4, "CCSD(T)": 11.43}, {"member": "e⁻ + In(OAc)2 → In(OAc)⁺ + OAc + 2 e⁻ (X = OAc, acetato)", "ωB97M-V": 10.98, "PBE0-D3(BJ)": 10.67, "r²SCAN-D4": 10.62, "B2GP-PLYP-D3(BJ)": 10.87}], "agreement": {"margin": 0.05, "all methods": {"on_each_member's_sign": {"agree": 22, "disagree": 0}, "on_each_pair's_order": {"agree": 218, "disagree": 7, "too_close_to_tell": 6}}, "PBE0-D3(BJ) against ωB97M-V": {"on_each_member's_sign": {"agree": 22, "disagree": 0}, "on_each_pair's_order": {"agree": 221, "disagree": 0, "too_close_to_tell": 10}, "mean_difference": -0.111, "mean_absolute_difference_as_percent_of_the_mean_size": 1.5, "mean_absolute_difference_in_changes_between_members_as_percent_of_their_mean_size": 6.9}, "r²SCAN-D4 against ωB97M-V": {"on_each_member's_sign": {"agree": 22, "disagree": 0}, "on_each_pair's_order": {"agree": 219, "disagree": 3, "too_close_to_tell": 9}, "mean_difference": -0.0595, "mean_absolute_difference_as_percent_of_the_mean_size": 1.6, "mean_absolute_difference_in_changes_between_members_as_percent_of_their_mean_size": 11.2}, "B2GP-PLYP-D3(BJ) against ωB97M-V": {"on_each_member's_sign": {"agree": 22, "disagree": 0}, "on_each_pair's_order": {"agree": 223, "disagree": 3, "too_close_to_tell": 5}, "mean_difference": -0.0564, "mean_absolute_difference_as_percent_of_the_mean_size": 1.2, "mean_absolute_difference_in_changes_between_members_as_percent_of_their_mean_size": 7.8}, "CCSD(T) against ωB97M-V": {"on_each_member's_sign": {"agree": 17, "disagree": 0}, "on_each_pair's_order": {"agree": 133, "disagree": 1, "too_close_to_tell": 2}, "mean_difference": 0.0229, "mean_absolute_difference_as_percent_of_the_mean_size": 0.7, "mean_absolute_difference_in_changes_between_members_as_percent_of_their_mean_size": 5.2}}}, {"quantity": "the threshold at 0 K of dissociative attachment, with the electron on what remains, in eV", "methods_and_checks": ["A threshold is the least energy that an electron has to bring for the parts at rest, with no barrier or resonance calculated, and a negative one means that the step gives out energy. Single points in PySCF, in a triple-zeta basis with diffuse functions (quadruple zeta for CCSD(T)), on ωB97X-D3(BJ) structures, with a shared spin–orbit shift and, unless the value is vertical, zero-point energy. A member may never have been made. Each ion has the lowest form that any start reached. Other isomers weren't searched for, and may lie lower. Thresholds of attachment aren't checked against measurements."], "members": [{"member": "e⁻ + In(allyl)2 → In(allyl)⁻ + allyl (X = allyl, allyl)", "ωB97M-V": 0.15, "PBE0-D3(BJ)": 0.04, "r²SCAN-D4": -0.1, "B2GP-PLYP-D3(BJ)": 0.09, "CCSD(T)": 0.13}, {"member": "e⁻ + InH2 → InH⁻ + H (X = H)", "ωB97M-V": 1.19, "PBE0-D3(BJ)": 1.05, "r²SCAN-D4": 1.1, "B2GP-PLYP-D3(BJ)": 1.06, "CCSD(T)": 1.07}, {"member": "e⁻ + InMe2 → InMe⁻ + CH3 (X = Me)", "ωB97M-V": 1.01, "PBE0-D3(BJ)": 0.9, "r²SCAN-D4": 0.77, "B2GP-PLYP-D3(BJ)": 0.89, "CCSD(T)": 0.87}, {"member": "e⁻ + InEt2 → InEt⁻ + C2H5 (X = Et)", "ωB97M-V": 0.76, "PBE0-D3(BJ)": 0.64, "r²SCAN-D4": 0.52, "B2GP-PLYP-D3(BJ)": 0.67, "CCSD(T)": 0.68}, {"member": "e⁻ + In(iPr)2 → In(iPr)⁻ + iPr (X = iPr, isopropyl)", "ωB97M-V": 0.55, "PBE0-D3(BJ)": 0.4, "r²SCAN-D4": 0.3, "B2GP-PLYP-D3(BJ)": 0.49, "CCSD(T)": 0.51}, {"member": "e⁻ + In(tBu)2 → In(tBu)⁻ + tBu (X = tBu, tert-butyl)", "ωB97M-V": 0.45, "PBE0-D3(BJ)": 0.27, "r²SCAN-D4": 0.17, "B2GP-PLYP-D3(BJ)": 0.42}, {"member": "e⁻ + In(CF3)2 → In(CF3)⁻ + CF3 (X = CF3, trifluoromethyl)", "ωB97M-V": 0.16, "PBE0-D3(BJ)": 0.03, "r²SCAN-D4": 0.0, "B2GP-PLYP-D3(BJ)": 0.0}, {"member": "e⁻ + In(vinyl)2 → In(vinyl)⁻ + C2H3 (X = vinyl, vinyl)", "ωB97M-V": 1.2, "PBE0-D3(BJ)": 1.07, "r²SCAN-D4": 0.95, "B2GP-PLYP-D3(BJ)": 1.16, "CCSD(T)": 1.11}, {"member": "e⁻ + In(SiH3)2 → In(SiH3)⁻ + SiH3 (X = SiH3, silyl)", "ωB97M-V": 0.59, "PBE0-D3(BJ)": 0.51, "r²SCAN-D4": 0.41, "B2GP-PLYP-D3(BJ)": 0.57, "CCSD(T)": 0.45}, {"member": "e⁻ + InF2 → InF⁻ + F (X = F)", "ωB97M-V": 2.37, "PBE0-D3(BJ)": 2.24, "r²SCAN-D4": 2.42, "B2GP-PLYP-D3(BJ)": 2.28, "CCSD(T)": 2.3}, {"member": "e⁻ + InBr2 → InBr⁻ + Br (X = Br)", "ωB97M-V": 0.85, "PBE0-D3(BJ)": 0.94, "r²SCAN-D4": 1.02, "B2GP-PLYP-D3(BJ)": 0.89, "CCSD(T)": 0.81}, {"member": "e⁻ + InI2 → InI⁻ + I (X = I)", "ωB97M-V": 0.25, "PBE0-D3(BJ)": 0.39, "r²SCAN-D4": 0.41, "B2GP-PLYP-D3(BJ)": 0.37, "CCSD(T)": 0.22}, {"member": "e⁻ + In(NCO)2 → In(NCO)⁻ + NCO (X = NCO, isocyanato)", "ωB97M-V": 1.08, "PBE0-D3(BJ)": 1.1, "r²SCAN-D4": 1.11, "B2GP-PLYP-D3(BJ)": 1.17, "CCSD(T)": 1.04}, {"member": "e⁻ + In(NMe2)2 → In(NMe2)⁻ + NMe2 (X = NMe2, dimethylamido)", "ωB97M-V": 0.47, "PBE0-D3(BJ)": 0.36, "r²SCAN-D4": 0.36, "B2GP-PLYP-D3(BJ)": 0.49, "CCSD(T)": 0.51}, {"member": "e⁻ + In(NEtMe)2 → In(NEtMe)⁻ + NEtMe (X = NEtMe, ethylmethylamido)", "ωB97M-V": 0.53, "PBE0-D3(BJ)": 0.41, "r²SCAN-D4": 0.42, "B2GP-PLYP-D3(BJ)": 0.54}, {"member": "e⁻ + In(OH)2 → In(OH)⁻ + OH (X = OH, hydroxo)", "ωB97M-V": 1.68, "PBE0-D3(BJ)": 1.57, "r²SCAN-D4": 1.66, "B2GP-PLYP-D3(BJ)": 1.63, "CCSD(T)": 1.63}, {"member": "e⁻ + In(OMe)2 → In(OMe)⁻ + OCH3 (X = OMe, methoxo)", "ωB97M-V": 0.95, "PBE0-D3(BJ)": 0.83, "r²SCAN-D4": 0.91, "B2GP-PLYP-D3(BJ)": 1.0, "CCSD(T)": 0.99}, {"member": "e⁻ + In(OiPr)2 → In(OiPr)⁻ + OiPr (X = OiPr, isopropoxo)", "ωB97M-V": 1.05, "PBE0-D3(BJ)": 0.93, "r²SCAN-D4": 1.01, "B2GP-PLYP-D3(BJ)": 1.1}, {"member": "e⁻ + In(SH)2 → In(SH)⁻ + SH (X = SH, sulfanyl)", "ωB97M-V": 0.96, "PBE0-D3(BJ)": 0.96, "r²SCAN-D4": 0.96, "B2GP-PLYP-D3(BJ)": 0.92, "CCSD(T)": 0.87}, {"member": "e⁻ + In(O2CH)2 → In(O2CH)⁻ + O2CH (X = O2CH, formato)", "ωB97M-V": 1.94, "PBE0-D3(BJ)": 1.69, "r²SCAN-D4": 1.71, "B2GP-PLYP-D3(BJ)": 1.97, "CCSD(T)": 2.0}, {"member": "e⁻ + In(OAc)2 → In(OAc)⁻ + OAc (X = OAc, acetato)", "ωB97M-V": 1.99, "PBE0-D3(BJ)": 1.7, "r²SCAN-D4": 1.69, "B2GP-PLYP-D3(BJ)": 1.83}], "agreement": {"margin": 0.05, "all methods": {"on_each_member's_sign": {"agree": 19, "disagree": 1, "too_close_to_tell": 1}, "on_each_pair's_order": {"agree": 175, "disagree": 16, "too_close_to_tell": 19}}, "PBE0-D3(BJ) against ωB97M-V": {"on_each_member's_sign": {"agree": 19, "disagree": 0, "too_close_to_tell": 2}, "on_each_pair's_order": {"agree": 187, "disagree": 2, "too_close_to_tell": 21}, "mean_difference": -0.102, "mean_absolute_difference_as_percent_of_the_mean_size": 13.1, "mean_absolute_difference_in_changes_between_members_as_percent_of_their_mean_size": 14.6}, "r²SCAN-D4 against ωB97M-V": {"on_each_member's_sign": {"agree": 19, "disagree": 1, "too_close_to_tell": 1}, "on_each_pair's_order": {"agree": 178, "disagree": 10, "too_close_to_tell": 22}, "mean_difference": -0.113, "mean_absolute_difference_as_percent_of_the_mean_size": 15.9, "mean_absolute_difference_in_changes_between_members_as_percent_of_their_mean_size": 23.7}, "B2GP-PLYP-D3(BJ) against ωB97M-V": {"on_each_member's_sign": {"agree": 20, "disagree": 0, "too_close_to_tell": 1}, "on_each_pair's_order": {"agree": 190, "disagree": 2, "too_close_to_tell": 18}, "mean_difference": -0.0305, "mean_absolute_difference_as_percent_of_the_mean_size": 7.2, "mean_absolute_difference_in_changes_between_members_as_percent_of_their_mean_size": 13.3}, "CCSD(T) against ωB97M-V": {"on_each_member's_sign": {"agree": 16, "disagree": 0}, "on_each_pair's_order": {"agree": 111, "disagree": 2, "too_close_to_tell": 7}, "mean_difference": -0.0506, "mean_absolute_difference_as_percent_of_the_mean_size": 6.8, "mean_absolute_difference_in_changes_between_members_as_percent_of_their_mean_size": 10.5}}}]}